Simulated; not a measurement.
{"fragment": "(CH3)3CNH2", "formula": "C4H11N", "face": "Mo(321)", "about": "Part of a network of reactions for the thermal atomic layer deposition of Mo on itself. The slab was cut from the crystal at rev-vdW-DF2's lattice (a = 3.149 Å), and is 8.2 Å thick, with its lowest 45% of atoms held. It has narrow (110) terraces, between close-packed steps. In rev-vdW-DF2's tests of this slab with Cl, CO and an adatom, a finer k-mesh than the energies' moved an energy of adsorption by up to 0.02 eV (0.9%), a wider cell (where the site was the same) by 0.010 eV (0.5%), and more held layers by 0.007 eV (0.4%), where the percentages are of those energies' mean size.", "method": "Plane-wave PAW DFT. rev-vdW-DF2 made the structures and vibrations, from starts that learned potentials proposed, and r²SCAN+rVV10, optB88-vdW and RPBE are single points on those structures. optB88-vdW is close kin to rev-vdW-DF2, so their agreement shows little, and RPBE has no dispersion, so it binds large fragments too weakly. A star marks what is adsorbed. Each fragment is alone in its cell on a clean face, where a film that grows is crowded and rough. Energies are electronic, with no zero-point energy unless they say so. The slab is Mo66, with its lowest 30 atoms held, in a cell of 1.11 nm² by 27.5 Å, with a dipole correction. Its k-mesh is 2×2 shifted for structures and 3×3 for energies, which are extrapolated from a Gaussian smearing of 0.2 eV. Each energy had a search for lower electronic states. rev-vdW-DF2's also tested for a magnet, and the other methods have spin only where it found one. Free molecules and solids were relaxed in rev-vdW-DF2 too, in cells and meshes of their own, and each method has one cutoff for them and the slab. Atoms count as bonded within 1.22 times the sum of their covalent radii plus 0.1 Å, and hollows of different stacking aren't told apart. Wavenumbers are with the slab held still, so by the reduced mass the stretch of a bond to one of its atoms is too low, by up to about half where that atom is much the lighter.", "search": "The learned potential PET-MAD relaxed 112 starts, which were made by docking it at random sites. It then tried 96 changes to the lowest. Another learned potential relaxed 144 more starts. DFT relaxed 5 of the proposed structures.", "known_errors": ["Against 9 binding energies of H, O and small molecules on Ru, Rh and Ir, derived from measurements, the mean absolute error was 0.33 eV (29% of the mean size) in rev-vdW-DF2, 0.49 (43%) in r²SCAN+rVV10, 0.33 (29%) in optB88-vdW and 0.29 (25%) in RPBE. In rev-vdW-DF2, all of them were too strong. RPBE's error is mostly that of NH₃ and two alkanes, which it binds too weakly or not at all. In rev-vdW-DF2, 7 differences between them of over 0.2 eV (0.61 on average) were 25% off, and 100% had the right sign. So rev-vdW-DF2 missed our pass mark (0.2 eV and 25%, with differences under 50% off and 85% right in sign). Trends between faces are barely tested. No measured case had a halogen, a precursor or a large ligand, or was on Mo or a compound.", "A random 75 early fragments were searched again, about three times as hard and from another seed. In rev-vdW-DF2 that found a state over 0.1 eV lower (3% of a mean formation energy) in 6 of them, by at most 0.8 eV. The larger ones among them had had about 50 to 65 starts on PET-MAD, where later ones have 112."], "adsorption_energy_eV": {"reaction": "(CH3)3CNH2(g) → (CH3)3CNH2*", "rev-vdW-DF2": -1.56, "r²SCAN+rVV10": -1.77, "optB88-vdW": -1.59, "RPBE": -0.61, "range": "1.16 eV, 84% of their mean size (0.21 eV without RPBE)", "signs": "agree"}, "formation_energy_eV": {"reaction": "4 CH4(g) + NH3(g) → (CH3)3CNH2* + 4 H2(g)", "rev-vdW-DF2": 1.04, "r²SCAN+rVV10": 1.16, "optB88-vdW": 1.01, "RPBE": 2.71, "range": "1.70 eV, 115% of their mean size (0.15 eV without RPBE)", "signs": "agree"}, "desorption": {"about": "Whole, by detailed balance with an ideal gas, assuming that every collision sticks with no barrier, on 15 sites a nm². It may react sooner. The adsorbate's atoms vibrate harmonically on a rigid slab, with imaginary modes and those under 50 cm⁻¹ raised to that, which understates the entropy of what is loosely bound.", "°C": [200, 300, 400], "rev-vdW-DF2_zero_point_change_on_adsorbing_eV": 0.04, "free_energy_of_adsorption_at_10_Pa_eV": {"rev-vdW-DF2": [-0.22, 0.04, 0.31], "r²SCAN+rVV10": [-0.43, -0.17, 0.1], "optB88-vdW": [-0.26, 0.01, 0.27], "RPBE": [0.72, 0.99, 1.25]}, "log10_rate_constant_per_s": {"rev-vdW-DF2": [1.6, 4.3, 6.2], "r²SCAN+rVV10": [-0.6, 2.5, 4.6], "optB88-vdW": [1.2, 4.0, 5.9], "RPBE": [11.6, 12.6, 13.3], "range": [12.2, 10.1, 8.7], "range_without_RPBE": [2.2, 1.8, 1.6]}}, "in_rev-vdW-DF2": {"bonded": "N to 1 Mo", "bonds_to_the_slab_Å": {"N14–Mo(s)": [2.29]}, "own_bonds_Å": {"C1–C5": 1.53, "C5–C6": 1.53, "C5–C10": 1.53, "C5–N14": 1.5}, "bader_charge_e": 0.0, "bader_charges_e": {"C1": 0.02, "C5": 0.33, "C6": 0.02, "C10": -0.05, "N14": -1.05}, "work_function_eV": {"clean": 4.45, "with_it": 3.37}, "d_band_centre_of_the_bonded_atoms_when_clean_eV": -0.15, "largest_move_of_a_slab_atom_Å": 0.15, "wavenumbers_cm-1": "49 56 74 104 137 193 245 280 332 338 405 423 437 505 575 734 873 904 915 938 968 996 1067 1093 1182 1237 1283 1311 1356 1377 1413 1429 1437 1445 1455 1476 1556 2744 2837 2931 2936 2994 2997 3004 3010 3017 3200 3334", "poses_and_their_eV_above_it_on_the_structures_mesh": [["N to 1 Mo", 0.0], ["N to 1 Mo", 0.03]], "structure_Å": "C1 0.00 0.00 3.81; H2 0.93 -0.47 4.16; H3 -0.68 0.08 4.67; H4 -0.46 -0.67 3.06; C5 0.27 1.38 3.21; C6 0.95 2.31 4.22; H7 0.31 2.44 5.11; H8 1.14 3.30 3.78; H9 1.91 1.89 4.55; C10 -1.04 2.01 2.72; H11 -1.64 1.26 2.14; H12 -1.68 2.31 3.56; H13 -0.85 2.94 2.14; N14 1.17 1.20 2.03; H15 1.42 2.13 1.62; H16 2.06 0.80 2.34; Mo(s) 0.71 0.07 0.09"}, "run_times": ["a search for a fragment's poses with the learned potential PET-MAD (82 atoms): 595 s on 16 vCPUs (AMD EPYC).", "relaxations with a learned potential, and not DFT (82 atoms): 42 s on one shared H100.", "rev-vdW-DF2 relaxation of a slab, 6 runs (66 to 82 atoms): 29 to 514 s each on 16 vCPUs (AMD EPYC, Intel Xeon).", "rev-vdW-DF2 single point on a slab, with a search for lower electronic states, 3 runs (66 to 82 atoms): 27 to 469 s each on 16 vCPUs (AMD EPYC).", "r²SCAN+rVV10 single point on a slab, with a search for lower electronic states, 2 runs (66 to 82 atoms): 185 to 492 s each on 16 vCPUs (AMD EPYC, Intel Xeon).", "optB88-vdW single point on a slab, with a search for lower electronic states, 2 runs (66 to 82 atoms): 40 to 71 s each on 16 vCPUs (AMD EPYC).", "RPBE single point on a slab, with a search for lower electronic states, 2 runs (66 to 82 atoms): 35 to 181 s each on 16 vCPUs (AMD EPYC, Intel Xeon).", "rev-vdW-DF2 force constants of an adsorbate by finite differences in the DFT code, 3 runs (82 atoms): 476 to 1,994 s each on 16 vCPUs (AMD EPYC, Intel Xeon)."]}